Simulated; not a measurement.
{"formula": "Zr2ZnN", "space_group": "Cmcm", "property": "Bader charges", "method": {"name": "r²SCAN, with Bader's analysis of the density", "program": "our DFT code", "known_error": "In our tests on over 100 crystals, our DFT code's and VASP's mean charges of an element differed by 0.01 e in the median, and by about 0.3 e at most, in perchlorates, where our DFT code's match a calculation with all the electrons."}, "notes": ["A Bader charge is not an oxidation state: in a salt it's usually smaller, and in an alloy it also counts how the atoms share the space.", "Our own script averages the atoms' charges, and gives any maximum of the density on a bond between two like atoms of a non-metal or metalloid to those atoms.", "Electrons between the atoms, as in an electride, count as an atom's unless the density has a maximum there."], "structure": {"cell": {"a": 3.282, "b": 17.129, "c": 4.44}, "sites": [["Zr", "4c", 0, 0.106, 0.25], ["Zr", "4c", 0, 0.2902, 0.25], ["Zn", "4c", 0, 0.461, 0.25], ["N", "4c", 0, 0.6975, 0.25]], "relaxed_in": "r²SCAN", "starting_structure": "a calculated one, made by putting other elements into a structure from the Materials Project or the Crystallography Open Database and relaxing it with the learned potential PET-OMat"}, "values": {"mean_charges_e": {"Zr": 1.47, "Zn": -0.96, "N": -1.97}, "mean_basin_volumes_Å3": {"Zr": 14.9, "Zn": 20.4, "N": 12.2}}, "ground_state": {"method": "r²SCAN", "program": "our DFT code", "energy_above_hull_meV_per_atom": 27, "magnetic_order": "none"}, "run_times": {"this_property": ["Our DFT code, r²SCAN single point with Bader charges (8 atoms, 825 k-points): 24 s on 4 vCPUs (AMD EPYC)."]}}